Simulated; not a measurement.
{"step": "Ru(cymene)(chd)* → Ru(cymene)* + chd*", "covered_by": "H*, 16 in the cell, or 10.1 a nm²", "abbreviations": {"cymene": "p-cymene, C10H14", "chd": "1,3-cyclohexadiene, C6H8"}, "face": "Ru(0001)", "about": "Part of a network of reactions for the thermal atomic layer deposition of Ru on itself. The slab was cut from the crystal at rev-vdW-DF2's lattice (a = 2.711, c = 4.276 Å), and is 6.4 Å thick, with its lowest 50% of atoms held. In rev-vdW-DF2's tests of this slab with Cl, CO and an adatom, a finer k-mesh than the energies' moved an energy of adsorption by up to 0.01 eV (0.5%), a wider cell (where the site was the same) by 0.01 eV (0.6%), and more held layers by 0.07 eV (3.3%), where the percentages are of those energies' mean size.", "method": "Plane-wave PAW DFT in our DFT code. rev-vdW-DF2 made the structures and vibrations, from starts that learned potentials proposed, and r²SCAN+rVV10, optB88-vdW and RPBE are single points on those structures. optB88-vdW is close kin to rev-vdW-DF2, so their agreement shows little. RPBE has no dispersion, so it binds large fragments too weakly, to the slab and to each other. A star marks what is adsorbed. Energies are electronic, with no zero-point energy unless they say so. PET-MAD ran with D3 dispersion. The slab is Ru100, with its lowest 50 atoms held, in a cell of 1.59 nm² by 27.5 Å, with a dipole correction. Its k-mesh is 2×2 shifted for structures and 3×3 shifted for energies, which are extrapolated from a Gaussian smearing of 0.2 eV. Each energy had a search for lower electronic states. rev-vdW-DF2's also tested for a magnet, and the other methods have spin only where it found one. In a bond or a structure the slab's atoms are marked (s) and the layer's (l), and z is from the slab's highest atom under the layer alone. Atoms count as bonded within 1.22 times the sum of their covalent radii plus 0.1 Å, and hollows of different stacking aren't told apart. Wavenumbers are with the slab held still, so by the reduced mass the stretch of a bond to one of its atoms is too low, by up to about half where that atom is much the lighter. The layer is held still too, so the stretch of a heavy atom's bond to one of its light atoms can be several times too low. The layer's copies are spectators, and whatever the equation names is added to them. Every structure has that same count, which stay whole on the slab but are arranged anew, and its energy is taken against the layer alone, as its own search arranged it, which needn't be the lowest way. What is added can squeeze the spectators into the rest of a small cell, which can cost more than on a wide face at this coverage. Only a metal atom that is added, bare or in a complex, may bond to spectators, and not if one of its ligands is their like. Any other bond to one counts as another species, and so as another step. Whether such a layer would form, or last at a process's temperature, isn't tested here. Each reactant and product is at its lowest found, in a cell of its own with the whole layer. But Ru(cymene)(chd)* was sought by landing the free molecule, so a lower form may lie behind a barrier. A path may pass through such a form, and the values still count from the given one.", "the_layer_alone_in_rev-vdW-DF2": {"copies_by_their_bonds": {"H to 3 Ru": 16}}, "search": "The learned potential PET-MAD began 64 scans, tried tops in 64 further arrangements of the spectators, and refined the lowest. DFT tried 3 of its lowest paths, and a lower one may exist. Moves between sites, of the spectators too, are taken to be faster than the step.", "known_errors": ["Against 15 barriers of small molecules on Ru, Rh, Ir and NiAl, derived from measurements (three are those of functionals that match molecular beams, one of them RPBE), the mean absolute error was 0.41 eV (46% of the mean size) in rev-vdW-DF2, 0.50 (55%) in r²SCAN+rVV10, 0.35 (39%) in optB88-vdW and 0.16 (18%) in RPBE. On average rev-vdW-DF2 put the 7 from the gas 0.56 eV (77%) too low, the 5 splittings on the surface 0.29 eV (31%) too low and the 3 recombinations 0.28 eV (22%) too high. In rev-vdW-DF2, 29 differences between them of over 0.2 eV (0.87 on average) were 58% off, and 86% had the right sign. So rev-vdW-DF2 missed our pass mark (0.2 eV and 25%, with differences under 50% off and 85% right in sign). RPBE met it. Trends between faces are barely tested. No measured case had a halogen, a precursor or a large ligand, or was on Mo or a silicide.", "In all 26 whole reactions that were checked against tabulated enthalpies (of metal halides, carbonyls and RuO₄), all four methods put the way from the gaseous precursor to the film too far uphill, by a mean 1.6 to 1.9 eV a molecule (47% to 57% of the mean size). Their spread doesn't show this error, and how it's shared among the steps is unknown.", "That check is of clean faces. Among spectators only two values were checked, water's binding among O on Ru and CO's barrier to burning among O on Rh (with 0.44 of a layer, against the measured 0.5), and the mean absolute error was 0.18 eV (20% of the mean size) in rev-vdW-DF2, 0.33 (37%) in r²SCAN+rVV10, 0.18 (21%) in optB88-vdW and 0.27 (30%) in RPBE. These are too few for a pass.", "A lower arrangement may exist. A fragment that is no step's reactant has seldom had such a start.", "Of 161 random states and tops on covered faces, a search twice as long from another seed found one lower by over 0.1 eV for 29 (18%), by 1.12 eV at most, and only a higher one for 25. It found one for 1 of the 2 that had none.", "In 14 random cases with no spin in the narrower cells, VASP's r²SCAN+rVV10 gave the saddles' heights over their two ends within 0.008 eV of this program's on average (1.0% of their mean size), and 0.04 eV at worst."], "outcome": "On the lowest proposed path DFT couldn't converge this step's saddle, so the barrier is only an estimate, which may be too high or too low. The top is no stationary point: DFT relaxed it with its reacting coordinates held where PET-MAD's path was highest, and with springs on any other bond within the adsorbate that was about to part. Its distances from the slab were held too, as a first relaxation slid away from that point or was otherwise unsound. ", "in_rev-vdW-DF2": {"apart": {"Ru(cymene)(chd)*": "C to 1 Ru (×3); H to 1 Ru"}, "at_the_top": {"bonds_to_the_slab_Å": {"Ru1–Ru(s)": [2.94], "C26–Ru(s)": [2.22], "C28–Ru(s)": [2.18, 2.21, 2.49], "H29–Ru(s)": [1.84], "C30–Ru(s)": [2.22]}, "own_bonds_Å": {"Ru1–C6": 2.25, "C2–C6": 1.5, "Ru1–C7": 2.31, "C6–C7": 1.43, "Ru1–C9": 2.33, "C7–C9": 1.41, "Ru1–C11": 2.29, "C9–C11": 1.43, "C11–C12": 1.51, "C12–C14": 1.53, "C12–C18": 1.54, "Ru1–C22": 2.26, "C11–C22": 1.43, "Ru1–C24": 2.23, "C6–C24": 1.43, "C22–C24": 1.42, "Ru1–C26": 2.1, "Ru1–H27": 1.97, "C26–H27": 1.19, "Ru1–C28": 2.32, "C26–C28": 1.49, "Ru1–H29": 1.83, "C28–H29": 1.28, "C28–C30": 1.44, "C30–C32": 1.52, "C32–C35": 1.54, "C26–C38": 1.41, "C35–C38": 1.48}, "bader_charge_e": 0.07, "bader_charges_e": {"Ru1": 0.51, "C2": 0.04, "C6": -0.06, "C7": -0.07, "C9": -0.07, "C11": -0.06, "C12": 0.07, "C14": 0.02, "C18": 0.03, "C22": -0.09, "C24": -0.08, "C26": -0.28, "C28": -0.29, "C30": -0.11, "C32": 0.05, "C35": 0.03, "C38": -0.02}, "work_function_eV": {"the_layer_alone": 5.28, "with_it": 3.66}, "wavenumbers_cm-1": "20 45 48 52 61 72 83 97 107 114 146 148 164 176 197 211 215 240 253 263 271 297 331 339 353 373 406 420 431 468 495 504 529 563 592 611 645 674 694 744 783 785 814 828 845 854 872 903 906 912 916 922 941 953 968 980 986 1015 1018 1039 1061 1072 1100 1108 1125 1129 1142 1173 1191 1196 1201 1248 1260 1272 1277 1308 1320 1342 1344 1358 1364 1367 1368 1377 1389 1416 1420 1424 1426 1434 1435 1447 1450 1458 1466 1518 2029 2625 2869 2892 2932 2934 2936 2950 2973 2983 2994 2998 3002 3013 3015 3023 3069 3074 3077 3086 3098", "to_the_nearest_spectators_Å": ["H13–H(l) 2.22", "H23–H(l) 2.25", "H25–H(l) 2.52"]}}, "notes": ["The clean face's top is no saddle.", "The two faces' tops are bound in unlike ways, so their difference includes a change of path.", "In RPBE the reactant lies above the free molecule at this structure, so barriers and rates from that state mean little there."], "doubts": ["The barrier to getting through the layer from the gas has no estimate here, and may be what limits this step."], "run_times": ["a search for a fragment's layers with the learned potential PET-MAD (138 atoms): 2,236 s on 16 vCPUs (AMD EPYC).", "anneals by molecular dynamics, and relaxations with a learned potential, and not DFT (116 atoms): 110 s on one shared H100.", "relaxations with a learned potential, and not DFT (116 atoms): 1 s on one shared H100.", "rev-vdW-DF2 relaxation of a slab in our DFT code, 5 runs (116 atoms): 65 to 127 s each on 16 vCPUs (AMD EPYC, Intel Xeon).", "rev-vdW-DF2 single point on a slab in our DFT code, with a search for lower electronic states, 4 runs (116 to 155 atoms): 39 to 2,026 s each on 16 vCPUs (AMD EPYC).", "a search for a fragment's poses with the learned potential PET-MAD (139 atoms): 688 s on 16 vCPUs (AMD EPYC).", "a search for a step's saddles with the learned potential PET-MAD, 2 runs (139 to 155 atoms): 8,136 to 13,866 s each on 16 vCPUs (AMD EPYC, Intel Xeon).", "a search for a fragment's poses among spectators with the learned potential PET-MAD (155 atoms): 618 s on 16 vCPUs (AMD EPYC).", "rev-vdW-DF2 search for a saddle and its ends in our DFT code, with the learned potential PET-MAD choosing the steps (155 atoms): 24,165 s on 16 vCPUs (AMD EPYC).", "r²SCAN+rVV10 single point on a slab in our DFT code, with a search for lower electronic states, 2 runs (116 to 155 atoms): 326 to 460 s each on 16 vCPUs (AMD EPYC).", "optB88-vdW single point on a slab in our DFT code, with a search for lower electronic states, 2 runs (116 to 155 atoms): 128 to 200 s each on 16 vCPUs (AMD EPYC).", "RPBE single point on a slab in our DFT code, with a search for lower electronic states, 2 runs (116 to 155 atoms): 71 to 105 s each on 16 vCPUs (AMD EPYC).", "rev-vdW-DF2 relaxation of a held top in our DFT code, with the learned potential PET-MAD choosing the steps (155 atoms): 723 s on 16 vCPUs (Intel Xeon).", "rev-vdW-DF2 force constants of an adsorbate by finite differences in our DFT code, 7 runs (155 atoms): 1,293 to 5,830 s each on 16 vCPUs (AMD EPYC, Intel Xeon)."]}